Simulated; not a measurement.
{"material": "amorphous SiO₂/largely crystalline HfO₂ with an oxide layer of 50% Sm and 50% Ti", "family": "dipole layers between amorphous silica and largely crystalline hafnia", "design": {"dopant": "Ti", "codopant": "Sm", "share": 50}, "added_cations_1e14_per_cm2": {"Sm": 3.63, "Ti": 3.63}, "method": "Learned potentials made this structure. NEP89 quenched the two films, and PET-MAD relaxed them, and then, with every mass set to 25 u, melted the middle of the stack at 5000 K, held it at 3200 K for 4.5 ps, cooled it to 1400 K in 9 ps and then to 100 K, and relaxed it. r²SCAN in our DFT code at 500 eV (PAW, Γ point, dipole correction) then relaxed it for up to 12 steps, towards 0.12 eV/Å. Atoms tagged 0 stayed where the potentials put them, and those tagged 2 moved as one body. The undoped stacks' and crystalline oxides' values were calculated beforehand in our DFT code, with the same PAW files. A threshold shift is the vacuum step of a blank, which is the same stack with a layer of HfO₂, less this stack's. The learned potential is poor for open 4f shells, so it melted Y in place of Sm, and only the DFT relaxation tells the two apart. There Sm is trivalent, with its 4f electrons held in the core, so their levels are left out of the gap.", "check_against_measurements": "This method missed its check: for six elements, differences between mean shifts were 0.32 V off, where 0.25 was allowed and predicting no change gives 0.44. That supports a large change's direction, and not its size. The other quantities are unchecked. No measured shift was compared for Sm. Measured with Ti alone, in other stacks: about +0.25 V for 1 nm of its oxide (Maeng et al., Applied Physics Letters 96, 082905, 2010).", "limits": "There is no silicon channel, gate metal or fixed charge, and the layer was put at the interface by hand. The potentials have no explicit long-range electrostatics. PET-MAD's energies favour large dipoles more than r²SCAN's do, so it probably exaggerates differences between layers. The slab's free faces can set its gap. The melt's height is fixed by an assumed volume for each oxide, which the added thickness mostly repeats.", "note": "This is one small glass. Its step scatters from glass to glass by 0.6 to 1.2 V, depending on the layer, so only the mean of many is a prediction. A state's shares are as our DFT code divides it among the atoms, and another division would give other shares.", "caution": "Some of these results are doubtful; see the notes after them.", "zero_of_the_shifts": "The blank only adds HfO₂ to HfO₂, which should shift nothing, yet its vacuum step lies 0.26 ± 0.05 V from that of the stack with no layer, for an unknown cause. So the zero of these shifts is unsure by about that much, and those from the blank were mostly more negative than the measured ones. This layer's mean shift is negative from the blank and positive from the stack with no layer, so the calculation doesn't show which way it moves a threshold.", "threshold_shift_of_all_cells_V": {"mean": -0.202, "standard_error": 0.065, "cells": 126, "mean_from_the_stack_with_no_layer": 0.062}, "r2SCAN": {"vacuum_step_hafnia_less_silica_eV": -0.296, "slab_gap_eV": 2.926, "highest_filled_state_shares": {"O": 0.96, "Si": 0.0, "Hf": 0.04, "Sm": 0.0, "Ti": 0.0}, "lowest_empty_state_shares": {"O": 0.2, "Si": 0.0, "Hf": 0.03, "Sm": 0.01, "Ti": 0.77}, "threshold_shift_V": -0.759, "largest_force_left_eV_per_angstrom": 0.114, "dopants": {"Sm": {"effective_coordination_number": 6.15, "oxygen_bond_angstrom": 2.359, "share_of_its_oxygens_on_Si": 0.31, "share_of_its_oxygens_on_Hf": 0.69}, "Ti": {"effective_coordination_number": 4.35, "oxygen_bond_angstrom": 1.872, "share_of_its_oxygens_on_Si": 0.25, "share_of_its_oxygens_on_Hf": 0.56}}, "Si_O_Si_bridges": 42, "oxygens_on_one_Si": 12, "O_O_bonds": 0}, "structure_from_the_learned_potentials": {"cell_angstrom": [10.5, 10.5, 29.0], "elements": "O Si O O O Si Si Si Si O O Si O O Si O O Si O O O Si O O O O O Si Si Si O O O O O Si O Si O Si O O O Si Si O O O Si Si O O Si O Si O O O O O O Si O O Si O O O O O O Si Hf O O Hf O Hf O Hf O O Hf O Hf O O O O O Hf Hf Hf O O Hf O O O Hf O Hf O Hf O O O O Hf Hf Hf Hf O Hf O O O Hf O O O O O Hf O Hf O O O O Hf O O O O Hf O O O O O Hf O O Sm Ti Sm O O Ti O O O Sm O O O O O O O Ti O O Sm Ti", "tags": "0001011010000111101011011110001101000101110000011001111010000110010101112222112111222211111122212211222211112211122221122121221111122111212222111111111111111111111111", "positions_angstrom": [[9.705, 2.914, 5.201], [5.353, 4.503, 6.612], [2.316, 9.972, 5.726], [7.239, 4.879, 11.196], [0.91, 6.389, 7.542], [7.99, 7.739, 14.502], [4.682, 5.308, 14.796], [0.956, 6.766, 5.942], [1.707, 6.786, 11.533], [6.154, 0.969, 7.807], [7.594, 1.298, 5.639], [10.492, 2.656, 8.351], [0.578, 3.699, 7.256], [6.71, 8.855, 9.419], [8.362, 5.997, 11.756], [1.593, 7.168, 9.954], [1.447, 9.973, 10.453], [9.18, 1.547, 5.978], [5.23, 0.137, 10.275], [6.654, 5.392, 6.232], [0.714, 2.78, 12.07], [0.928, 9.58, 11.961], [1.204, 1.643, 8.729], [0.735, 7.958, 12.156], [9.232, 8.618, 15.175], [4.328, 3.748, 14.507], [8.217, 6.928, 13.078], [7.882, 5.614, 7.238], [3.874, 9.891, 6.262], [2.011, 6.292, 8.727], [9.568, 4.968, 11.931], [6.07, 6.397, 9.568], [5.508, 2.968, 6.095], [1.427, 5.205, 11.514], [10.183, 0.298, 5.628], [0.75, 9.684, 6.191], [4.953, 0.424, 5.56], [7.331, 7.392, 9.357], [9.308, 1.839, 7.576], [4.028, 3.699, 9.226], [9.629, 0.3, 9.743], [5.229, 3.881, 10.418], [0.666, 5.363, 5.119], [6.073, 1.426, 6.242], [3.725, 6.947, 6.425], [9.153, 5.271, 6.393], [5.13, 4.514, 8.233], [2.695, 4.676, 9.15], [0.247, 4.055, 11.257], [10.303, 4.247, 5.935], [4.221, 5.457, 5.967], [10.296, 3.606, 9.707], [0.674, 0.13, 9.171], [5.53, 8.48, 11.843], [6.465, 4.833, 9.686], [3.804, 10.355, 7.826], [8.402, 1.965, 11.588], [2.442, 7.147, 5.489], [4.506, 8.368, 6.188], [0.769, 9.697, 7.824], [0.193, 8.203, 5.725], [6.256, 9.503, 10.849], [7.644, 10.017, 11.447], [7.91, 7.113, 7.888], [4.909, 0.551, 8.776], [3.181, 7.057, 12.119], [7.689, 4.542, 8.459], [4.077, 2.104, 8.981], [3.37, 6.848, 8.021], [1.869, 10.126, 13.136], [8.443, 7.06, 10.502], [8.897, 0.503, 11.201], [0.933, 6.473, 23.442], [0.925, 2.471, 21.874], [0.933, 4.996, 22.058], [4.431, 1.219, 23.455], [9.698, 4.55, 20.125], [5.589, 10.434, 14.502], [2.683, 5.322, 23.874], [1.03, 2.076, 19.797], [2.716, 8.88, 20.15], [0.73, 3.318, 18.221], [6.181, 3.882, 22.348], [6.183, 0.071, 23.881], [0.93, 1.216, 23.454], [7.929, 10.25, 22.06], [6.277, 9.201, 20.247], [2.261, 3.763, 20.202], [4.693, 0.349, 18.513], [10.309, 9.167, 17.63], [2.272, 9.776, 15.073], [3.328, 6.836, 16.858], [7.932, 6.472, 23.445], [4.428, 7.72, 21.867], [0.931, 10.251, 22.053], [0.802, 9.009, 19.375], [2.68, 2.513, 23.829], [7.926, 2.472, 21.869], [10.047, 10.436, 12.257], [8.593, 3.266, 18.718], [6.184, 7.762, 23.822], [7.93, 1.221, 23.453], [4.432, 10.247, 22.066], [2.681, 3.881, 22.353], [3.358, 6.247, 14.864], [5.527, 6.032, 13.602], [9.566, 1.777, 19.764], [4.073, 2.849, 17.229], [6.181, 9.134, 22.35], [9.68, 9.137, 22.339], [5.748, 1.767, 17.678], [1.287, 5.141, 19.054], [6.963, 2.133, 19.226], [4.432, 6.467, 23.45], [2.675, 7.765, 23.82], [9.674, 2.517, 23.831], [7.927, 7.722, 21.86], [9.288, 10.452, 16.366], [1.468, 0.369, 19.064], [9.682, 5.327, 23.872], [4.43, 4.996, 22.059], [2.895, 6.137, 18.638], [9.682, 7.768, 23.81], [4.536, 9.105, 19.312], [4.428, 2.468, 21.869], [2.68, 9.133, 22.345], [0.074, 6.865, 19.175], [1.072, 5.46, 16.835], [7.03, 3.512, 17.026], [9.579, 9.221, 20.285], [8.612, 6.374, 19.985], [9.682, 0.073, 23.87], [6.182, 5.321, 23.873], [5.24, 5.602, 16.336], [6.227, 1.364, 15.773], [7.11, 5.591, 17.245], [2.677, 0.07, 23.873], [8.051, 7.176, 18.275], [7.931, 5.0, 22.057], [0.934, 7.722, 21.856], [6.178, 2.513, 23.824], [9.679, 3.884, 22.354], [7.273, 5.006, 19.276], [9.311, 2.195, 17.004], [0.087, 1.8, 13.831], [3.4, 2.601, 15.626], [9.956, 7.113, 16.861], [7.718, 0.012, 17.568], [9.64, 3.562, 14.904], [7.914, 2.662, 15.425], [2.001, 8.236, 16.317], [7.118, 3.547, 14.14], [1.62, 2.939, 15.468], [6.526, 2.811, 12.279], [3.649, 0.755, 15.305], [0.672, 0.345, 15.496], [9.143, 4.884, 17.345], [4.096, 8.921, 14.289], [5.653, 0.954, 12.929], [6.746, 8.765, 14.4], [8.611, 1.055, 14.709], [0.15, 3.795, 16.425], [4.639, 8.063, 17.664], [7.912, 6.562, 15.643], [7.924, 0.14, 19.71], [4.582, 7.562, 13.121]]}, "structure_after_r2SCAN": {"cell_angstrom": [10.5, 10.5, 29.0], "elements": "O Si O O O Si Si Si Si O O Si O O Si O O Si O O O Si O O O O O Si Si Si O O O O O Si O Si O Si O O O Si Si O O O Si Si O O Si O Si O O O O O O Si O O Si O O O O O O Si Hf O O Hf O Hf O Hf O O Hf O Hf O O O O O Hf Hf Hf O O Hf O O O Hf O Hf O Hf O O O O Hf Hf Hf Hf O Hf O O O Hf O O O O O Hf O Hf O O O O Hf O O O O Hf O O O O O Hf O O Sm Ti Sm O O Ti O O O Sm O O O O O O O Ti O O Sm Ti", "tags": "0001011010000111101011011110001101000101110000011001111010000110010101112222112111222211111122212211222211112211122221122121221111122111212222111111111111111111111111", "positions_angstrom": [[9.705, 2.914, 5.201], [5.353, 4.503, 6.612], [2.316, 9.972, 5.726], [7.262, 4.813, 11.166], [0.91, 6.389, 7.542], [8.054, 7.563, 14.47], [4.845, 5.051, 14.722], [0.956, 6.766, 5.942], [1.739, 6.704, 11.522], [6.154, 0.969, 7.807], [7.594, 1.298, 5.639], [10.492, 2.656, 8.351], [0.578, 3.699, 7.256], [6.758, 8.842, 9.426], [8.403, 5.897, 11.714], [1.59, 7.145, 9.963], [1.478, 9.932, 10.432], [9.18, 1.547, 5.978], [5.248, 0.107, 10.26], [6.654, 5.392, 6.232], [0.786, 2.666, 11.924], [0.978, 9.498, 11.936], [1.204, 1.643, 8.729], [0.8, 7.881, 12.179], [9.288, 8.474, 15.087], [4.613, 3.47, 14.375], [8.262, 6.838, 13.013], [7.882, 5.614, 7.238], [3.874, 9.891, 6.262], [2.011, 6.292, 8.727], [9.584, 4.852, 11.94], [6.084, 6.387, 9.582], [5.508, 2.968, 6.095], [1.419, 5.139, 11.486], [10.183, 0.298, 5.628], [0.75, 9.684, 6.191], [4.953, 0.424, 5.56], [7.359, 7.371, 9.37], [9.308, 1.839, 7.576], [4.026, 3.702, 9.226], [9.64, 0.268, 9.735], [5.201, 3.906, 10.42], [0.666, 5.363, 5.119], [6.073, 1.426, 6.242], [3.725, 6.947, 6.425], [9.153, 5.271, 6.393], [5.13, 4.514, 8.233], [2.691, 4.669, 9.136], [0.257, 3.976, 11.224], [10.303, 4.247, 5.935], [4.221, 5.457, 5.967], [10.261, 3.605, 9.677], [0.682, 0.122, 9.174], [5.566, 8.391, 11.794], [6.468, 4.818, 9.686], [3.804, 10.355, 7.826], [8.371, 1.89, 11.566], [2.442, 7.147, 5.489], [4.506, 8.368, 6.188], [0.769, 9.697, 7.824], [0.193, 8.203, 5.725], [6.277, 9.479, 10.856], [7.688, 9.919, 11.461], [7.91, 7.113, 7.888], [4.909, 0.551, 8.776], [3.234, 6.902, 12.068], [7.689, 4.542, 8.459], [4.087, 2.102, 8.984], [3.37, 6.848, 8.021], [1.911, 10.031, 13.136], [8.497, 6.966, 10.464], [8.909, 0.443, 11.201], [1.166, 5.815, 23.358], [1.158, 1.813, 21.79], [1.166, 4.338, 21.974], [4.664, 0.561, 23.37], [9.972, 4.286, 19.987], [5.618, 10.2, 14.448], [2.916, 4.665, 23.79], [1.298, 1.664, 19.671], [2.904, 8.406, 20.068], [0.946, 2.993, 18.151], [6.413, 3.225, 22.264], [6.416, -0.587, 23.796], [1.162, 0.558, 23.37], [8.162, 9.592, 21.976], [6.498, 8.656, 20.144], [2.521, 3.279, 20.113], [5.004, 0.083, 18.59], [10.313, 8.989, 17.635], [2.354, 9.461, 15.072], [3.461, 6.487, 16.826], [8.164, 5.814, 23.36], [4.66, 7.062, 21.782], [1.164, 9.593, 21.968], [1.002, 8.624, 19.275], [2.913, 1.855, 23.744], [8.159, 1.815, 21.784], [10.087, 10.336, 12.213], [8.867, 3.006, 18.629], [6.416, 7.104, 23.738], [8.163, 0.563, 23.368], [4.665, 9.59, 21.981], [2.914, 3.223, 22.268], [3.464, 5.885, 14.839], [5.612, 5.809, 13.493], [9.829, 1.471, 19.678], [4.337, 2.526, 17.163], [6.414, 8.476, 22.266], [9.913, 8.479, 22.254], [6.085, 1.417, 17.627], [1.57, 4.764, 19.029], [7.231, 1.918, 19.199], [4.664, 5.809, 23.365], [2.908, 7.107, 23.735], [9.906, 1.859, 23.746], [8.16, 7.064, 21.775], [9.404, 10.258, 16.315], [1.736, -0.04, 18.953], [9.915, 4.67, 23.788], [4.663, 4.338, 21.975], [3.208, 5.699, 18.597], [9.914, 7.11, 23.725], [4.726, 8.798, 19.272], [4.66, 1.811, 21.785], [2.912, 8.476, 22.26], [0.4, 6.55, 18.986], [1.397, 5.134, 16.796], [7.273, 3.214, 16.964], [9.757, 8.614, 20.206], [8.905, 6.116, 19.847], [9.915, -0.585, 23.786], [6.414, 4.663, 23.788], [5.436, 5.347, 16.248], [6.268, 1.197, 15.596], [7.34, 5.298, 17.155], [2.909, -0.587, 23.789], [8.312, 6.891, 18.143], [8.163, 4.342, 21.973], [1.166, 7.064, 21.771], [6.411, 1.856, 23.739], [9.912, 3.227, 22.269], [7.564, 4.741, 19.155], [9.543, 1.906, 16.912], [0.38, 1.583, 13.775], [3.735, 2.274, 15.57], [10.201, 6.86, 16.687], [7.717, -0.067, 17.44], [9.923, 3.344, 14.86], [8.178, 2.493, 15.344], [2.04, 7.895, 16.322], [7.395, 3.48, 14.135], [1.934, 2.641, 15.432], [6.43, 2.746, 12.365], [3.755, 0.383, 15.331], [0.81, 0.047, 15.536], [9.394, 4.598, 17.193], [4.12, 8.622, 14.218], [5.653, 0.701, 12.866], [6.756, 8.517, 14.406], [8.781, 0.88, 14.627], [0.468, 3.53, 16.369], [4.681, 7.854, 17.557], [8.059, 6.333, 15.544], [8.122, -0.194, 19.709], [4.687, 7.36, 13.027]]}, "notes_on_the_results": {"known_limit": "Where our DFT code holds a lanthanide's 4f shell in the core, it uses pslibrary's PAW files with an added f projector. That projector was set by agreement with VASP, so a repeat in VASP isn't wholly independent. "}, "run_times": ["melt and quench of 2 cells with the learned potential PET-MAD, 64 runs (166 atoms): 2,433 to 7,972 s each on 4 vCPUs (AMD EPYC, Intel Xeon).", "r²SCAN relaxation in our DFT code, 128 runs (166 atoms): 126 to 1,040 s each on 16 vCPUs (AMD EPYC, Intel Xeon).", "HSE06 single point in our DFT code, 4 runs (166 atoms): 474 to 921 s each on 16 vCPUs (AMD EPYC)."]}